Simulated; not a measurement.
{"formula": "V2O3F3", "space_group": "P1", "property": "altermagnetism and spin splitting", "method": {"name": "r²SCAN+U (U = 1 eV on V)", "program": "dft", "known_error": "Its classing of a given order agreed with a second analysis for all 137 antiferromagnets in our tests, so it is as sure as the calculated order and structure."}, "notes": ["The remaining notes are on the crystal's structure and ground state.", "r²SCAN+U can choose the wrong magnetic order, or give one to a crystal that really has none.", "A U can give moments to a compound with one d electron that really has none, as it does the metal SrVO₃, and VO₂, whose ions really pair."], "caution": "The crystal's structure or ground state is in some doubt; see the notes after the results.", "structure": {"cell": {"a": 5.133, "b": 5.17, "c": 12.953, "alpha": 90.33, "beta": 90.2, "gamma": 119.96}, "sites": [["V", "1a", 0, 0, 0], ["V", "1a", 0.0065, 0.8999, 0.4984], ["V", "1a", 0.2924, 0.5906, 0.6734], ["V", "1a", 0.3616, 0.6628, 0.1637], ["V", "1a", 0.6423, 0.2854, 0.8253], ["V", "1a", 0.6755, 0.2531, 0.3392], ["O", "1a", 0.2198, 0.8467, 0.5809], ["O", "1a", 0.2235, 0.2573, 0.0813], ["O", "1a", 0.4071, 0.9289, 0.2448], ["O", "1a", 0.4391, 0.3617, 0.7454], ["O", "1a", 0.6552, 0.8348, 0.0861], ["O", "1a", 0.7509, 0.0492, 0.413], ["O", "1a", 0.8913, 0.1746, 0.9214], ["O", "1a", 0.9014, 0.623, 0.4142], ["O", "1a", 1.0142, 0.514, 0.7522], ["F", "1a", 0.0748, 0.2716, 0.5773], ["F", "1a", 0.0837, 0.6829, 0.078], ["F", "1a", 0.3085, 0.0083, 0.9136], ["F", "1a", 0.3185, 0.1939, 0.4172], ["F", "1a", 0.5383, 0.5032, 0.2496], ["F", "1a", 0.5931, 0.9378, 0.748], ["F", "1a", 0.654, 0.7045, 0.577], ["F", "1a", 0.7375, 0.5958, 0.9213], ["F", "1a", 0.9799, 0.3628, 0.2393]], "relaxed_in": "r²SCAN+U (U = 1 eV on V)", "starting_structure": "a calculated one from the Materials Project"}, "values": {"is_altermagnet": false, "largest_spin_moment_within_a_sphere_μB": 0.77}, "ground_state": {"method": "r²SCAN+U", "program": "dft", "energy_above_hull_meV_per_atom": 13, "magnetic_order": "antiferromagnetic"}, "notes_on_the_results": {"notes": ["In the calculated order, spins are parallel out to 3.52 Å, and opposed in all of the V3–V5 pairs at 3.67 Å and in none of the V3–V6 pairs at 5.11 Å. That leaves out the V atoms with smaller moments. An element's sites are numbered as they come in the structure. The real crystal's pattern can be another.", "It isn't an altermagnet, since a translation takes one spin's atoms to the other's, which makes the two spins' bands the same at every k-point. None of the orders that were searched is one.", "The remaining notes are on the crystal's structure and ground state.", "Another structure of this formula, one built by analogy in space group P-1, is large and not calculated here, and lies about 7 meV per atom below the crystal by learned potentials' estimate. The estimate rests on a structure that a learned potential relaxed, and DFT didn't."]}}